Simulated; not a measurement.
{"formula": "RbNaLaBr5", "space_group": "C2/c", "property": "relaxed structure and formation energy", "method": {"name": "r²SCAN+rVV10", "program": "dft"}, "notes": ["The hull is built from a list of measured and predicted phases of these elements, in the same method. Most of those were relaxed by a learned potential and then loosely by DFT, which in a few left the potential's cell as it was.", "A label such as Br1 counts that element's sites, in the structure's order.", "The formation energy is relative to bcc Rb, bcc Na, double hcp La and solid Br₂.", "Our list of phases has no other structure of this formula, so none was compared.", "The gap of a halide in r²SCAN+rVV10 is typically 25 to 35% too narrow, by our tests."], "structure": {"cell": {"a": 9.126, "b": 13.416, "c": 10.481, "beta": 107.22}, "sites": [["Rb", "4e", 0, 0.3642, 0.25], ["Na", "4e", 0, 0.6761, 0.25], ["La", "4a", 0, 0, 0], ["Br", "4e", 0, 0.1026, 0.25], ["Br", "8f", 0.1283, 0.1901, 0.6141], ["Br", "8f", 0.1823, 0.4363, 0.9674]], "relaxed_in": "r²SCAN+rVV10", "before_relaxation": {"source": "a calculated one from the Alexandria database", "space_group": "C2/c", "cell": {"a": 9.697, "b": 13.702, "c": 11.245, "beta": 112.9}, "sites": [["Rb", "4e", 0, 0.3412, 0.25], ["Na", "4e", 0, 0.6892, 0.25], ["La", "4a", 0, 0, 0], ["Br", "4e", 0, 0.076, 0.25], ["Br", "8f", 0.1084, 0.197, 0.5951], ["Br", "8f", 0.1864, 0.4471, 0.9339]]}}, "values": {"formation_energy_eV_per_atom": -2.017, "energy_above_hull_meV_per_atom": 105, "cohesive_energy_eV_per_atom": 3.72, "band_gap_eV": 4.31, "gap_is_direct": true, "least_direct_gap_eV": 4.31, "density_g_per_cm3": 3.51, "volume_Å3_per_atom": 38.3, "magnetic_order": "none", "dimensions_of_bonding": 3, "is_polar": false, "nearest_neighbours_Å": {"Na–Br": 2.76, "La–Br": 2.91, "Rb–Br": 3.35}, "neighbours": {"Rb": "7 Br at 3.35 to 3.92 Å [2 more Br at 4.33 Å]", "Na": "4 Br (2 at 2.76 and 2 at 2.83 Å) [NaBr₄ tetrahedron, angles 99 to 122°]", "La": "6 Br (2 at 2.91, 2 at 2.94 and 2 at 2.96 Å) [LaBr₆ octahedron, angles 81 to 99°]", "Br1": "2 La at 2.96 Å (125° apart) and 1 Rb at 3.51 Å", "Br2": "1 Na at 2.76 Å, 1 La at 2.91 Å and 1 Rb at 3.35 Å", "Br3": "1 Na at 2.83 Å, 1 La at 2.94 Å and 2 Rb at 3.59 and 3.92 Å"}, "lowest_mixture_of_other_formulas": [{"formula": "Rb2LaBr5", "space_group": "Pnma", "share_of_atoms": 0.5, "formation_energy_eV_per_atom": -2.195, "structure_is_from": "the Materials Project"}, {"formula": "LaBr3", "space_group": "P6_3/m", "share_of_atoms": 0.25, "formation_energy_eV_per_atom": -2.301, "structure_is_from": "the Materials Project"}, {"formula": "NaBr", "space_group": "Fm-3m", "share_of_atoms": 0.25, "formation_energy_eV_per_atom": -1.8, "structure_is_from": "the Materials Project"}], "energy_above_that_mixture_meV_per_atom": 105}, "notes_on_the_results": {"notes": ["DFT reaches this structure both by itself and after a learned potential has taken the relaxation's first steps. No distortion of lower symmetry was looked for, except any that an order of spins or orbitals brings, so the crystal may be unstable against one.", "Through its 4 Br, Na shares corners with 4 La. Through its 6 Br, La shares corners with 4 Na and 2 La (La–Br–La 125°). That count leaves out Rb.", "No moments survive from a start with parallel spins.", "The band gap is direct, at Γ. The conduction bands are as low at the zone-boundary point k = (0, 1, 0), to within 0.01 eV. Here k is in the reciprocal axes of the conventional cell."], "on_the_method": {"known_error": "On compounds with a large volume per atom in our tests, it missed measured formation enthalpies by 0.06 eV per atom and volumes by 1.7% on average. Its competing phases and elements may have used any of our builds. Put on one zero, their energies agreed within 0.13 meV per atom in nine of ten, but about one magnetic run in fifty ended in another state."}}, "run_times": {"relaxation_and_ground_state": ["The learned potential PET-MAD, first guess at the structure, which DFT may not use (16 atoms): 11 s on 4 vCPUs (AMD EPYC).", "r²SCAN+rVV10 single point, 2 runs (16 atoms, spin-polarised): 12 s (16 k-points) and 13 s (18 k-points) on 16 vCPUs (Intel Xeon).", "r²SCAN+rVV10 relaxation, 4 runs (16 atoms): from 10 s (12 k-points, 2 steps) to 17 s (63 k-points, 2 steps) on 16 vCPUs (Intel Xeon), summing to 57 s.", "r²SCAN+rVV10 single point with band energies, 4 runs (16 atoms, 18 k-points): from 10 s (bands at 15 k-points) to 21 s (bands at 26 k-points) on 16 vCPUs (Intel Xeon), summing to 61 s.", "Together these used 39 vCPU-minutes."]}}